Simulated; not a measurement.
{"formula": "MgSiP2", "space_group": "I-42d", "property": "core-level shift in X-ray photoemission", "of": {"line": "Si 2p", "reference": "silicon, in space group 227"}, "method": {"name": "r²SCAN without spin–orbit coupling, with a core electron taken out of one atom in a supercell of 64 atoms, and the valence electrons relaxed (ΔSCF). Our own script subtracts the reference crystal's result", "program": "VASP 6.6.1, with our DFT code and pydefect 0.10.1 for a charged supercell's images", "known_error": "In our tests on 31 lines of mostly covalent crystals with a gap and no oxygen or halogen, it missed the measured shifts by 0.3 eV on average, usually too high, and by about 0.9 in diamond, AlN and ZnS, while in ionic oxides most shifts were about 1 eV too high."}, "notes": ["The hole leaves the supercell charged. The screening part includes a correction of +0.24 eV for its periodic images, with the electrons' permittivity of 7.6 to 7.9 that our DFT code gives in r²SCAN.", "Counted from the valence band's top, as the known error's measurements of such crystals are too, a shift tells as much of that top as of the atom's charge. Counted from the Fermi level, as most spectra are, the line would lie higher by up to that top's real distance from the conduction band. The top is r²SCAN's, whose error differs between kinds of state, so a small shift between two crystals with unlike tops may be the functional's.", "The reference is counted from its valence band's top, so the shift is higher than it would be from its Fermi level, by up to its gap. The reference's hole is corrected for its periodic images, and that is subtracted with it.", "A positive shift is a higher binding energy than the reference's. The initial-state part is from the level's depth in the ground state, and the screening part is positive where the hole is screened less well than in the reference. Satellites, vibrations and surfaces are left out.", "The level's depth is from the crystal's own cell, and the screening part from two runs of the supercell with the same settings, with the hole and without. There the hole's atom is a species of its own, and the others may have softer PAW files.", "The reference was calculated at its measured structure.", "The remaining notes are on the crystal's structure and ground state.", "The gap in r²SCAN is typically 20 to 30% too narrow, by our tests."], "structure": {"cell": {"a": 5.722, "c": 10.192}, "sites": [["Mg", "4a", 0, 0, 0], ["Si", "4b", 0, 0, 0.5], ["P", "8d", 0.2927, 0.25, 0.125]], "relaxed_in": "r²SCAN", "starting_structure": "a calculated one from the Open Quantum Materials Database"}, "values": {"binding_energy_from_the_valence_band_top_eV": 99.58, "binding_energy_shift_eV": 0.79, "initial_state_part_eV": 0.52, "screening_part_eV": 0.27, "counted_from": "the valence band's top", "reference_counted_from": "the valence band's top"}, "ground_state": {"method": "r²SCAN", "program": "our DFT code", "energy_above_hull_meV_per_atom": 0, "magnetic_order": "none"}, "run_times": {"this_property": ["Our DFT code, r²SCAN DFPT permittivity and Born charges with their ground state (8 atoms, 5×5×5 k-mesh, 5×5×5 k-mesh for the density and further k-points of its own for the field's response): 12 s on 16 vCPUs (AMD EPYC).", "Our DFT code, r²SCAN DFPT permittivity and Born charges with their ground state (2 atoms, 9×9×9 k-mesh, 9×9×9 k-mesh for the density and further k-points of its own for the field's response): 3 s on 4 vCPUs (AMD EPYC).", "pydefect, image-charge correction, 2 runs: 2 to 3 s each on 4 vCPUs.", "Its runs, timed or not, include those on its reference."]}}